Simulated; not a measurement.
{"title": "The residual resistivity of Rh (fcc) with Br on sites of Rh, 5.8 for each 100 of all its sites", "composition, at.%": {"Rh": 94.2, "Br": 5.8}, "the perfect crystal": "Rh (fcc), Fm-3m (225)", "series": ["The residual resistivity of Rh (fcc) with Br on sites of Rh", "The residual resistivity of Rh (fcc) with defects, about 6 for each 100 of all the crystal's sites", "The residual resistivity of metals with Br on sites of the host, about 6 for each 100 of all the crystal's sites"], "method": "The Kubo–Greenwood formula, summed by our own script on the levels and velocities of plane-wave PAW DFT in VASP 6.6.1, in r²SCAN, PBEsol and LDA, all on structures that PBEsol relaxed at 400 eV on 2×2×2 k-points. Each method has one self-consistent run on each cell, on 8 other inequivalent k-points, at 400 eV, with a Gaussian smearing of 0.1 eV and the PBE PAW datasets Br and Rh. The runs have no spin, and no moments were tried. A periodic cell conducts perfectly by itself, so each one's conductivity, as a mean over directions, was summed with an added scattering rate η of 0.1 to 0.5 eV (a Lorentzian's half width), and fitted to 1/(ρ + aη) + cη. The result is the cells' mean ρ, and the extrapolation is our own. The atoms are at rest, so it leaves out phonons, as well as grain boundaries, surfaces, spin–orbit coupling and localisation beyond the cell.", "structures found by": "Three supercells of different shapes each had 208 Rh sites. In each, 12 random Rh atoms were replaced by Br. Each cell was shaken and relaxed on the learned potential PET-MAD, and PBEsol then relaxed its atoms and its cell. The disorder is frozen in, and wasn't annealed. We didn't calculate whether the crystal would hold so much, or would hold it in this form, so a real film may instead have other defects, clusters or a second phase.", "our tests": "We compared about 680 of our results with about 3 defects for each 100 sites, in PBEsol, with the dilute limit by another method and program, which they needn't match exactly. In hosts with ample carriers, about 530 defects with no spin gave a median of 0.99 times that limit, with four fifths between 0.78 and 1.22 times, and all between 0.3 and 2.5. Another 70 weak scatterers, whose limit is under 5 µΩ·cm, gave 0.8 to 2.3 times, and 34 that were run with spin 0.2 to 1.9. In semimetals and other hosts with few carriers, 46 gave 0.1 to 3.3 times. That leaves out the cases that we call unresolved and ten whose guests lay in another place, and no larger amount was compared. The functionals share these errors, so their spread is no bound on them.", "lab check": "This method narrowly passed its lab check on crystals. r²SCAN (or PBEsol, for three with moments) was off by a factor of 1.32 on average, where our limit for passing is 1.35, against the measured residual resistivities of 21 crystals with 2 to 26% of vacancies or solutes. It gave 0.6 to 1.3 times the measured value, but 3.5 times for one nitride whose perfect crystal is unstable. It put in the right order all ten pairs that differ only in amount, and whose measured values differ by over 20%. None had interstitials or exchanged atoms, and none was of NiAl, TiN, Ru, Mo, Rh or Ir.", "results": {"r²SCAN": {"the residual resistivity, in µΩ·cm": 23.3, "the same from each cell alone, µΩ·cm": [23.1, 22.6, 24.0], "the same from η of 0.2 to 0.6 eV, µΩ·cm": 23.7, "the same for the perfect crystal, which should give zero, µΩ·cm": 0.3, "states at the Fermi level, per eV and atom": 1.2, "the perfect crystal's states there": 1.1}, "PBEsol": {"the residual resistivity, in µΩ·cm": 23.0, "the same from each cell alone, µΩ·cm": [22.8, 22.4, 23.8], "the same from η of 0.2 to 0.6 eV, µΩ·cm": 23.5, "the same for the perfect crystal, which should give zero, µΩ·cm": 0.3, "states at the Fermi level, per eV and atom": 1.3, "the perfect crystal's states there": 1.2}, "LDA": {"the residual resistivity, in µΩ·cm": 22.9, "the same from each cell alone, µΩ·cm": [22.7, 22.3, 23.7], "the same from η of 0.2 to 0.6 eV, µΩ·cm": 23.4, "the same for the perfect crystal, which should give zero, µΩ·cm": 0.3, "states at the Fermi level, per eV and atom": 1.3, "the perfect crystal's states there": 1.2}}, "the methods' range, as % of their mean": 2, "the resistivity over the number of defects for each 100 of all the sites, µΩ·cm": {"r²SCAN": 4.0, "PBEsol": 4.0, "LDA": 4.0}, "each element's rough share of the states at the Fermi level within the atoms' spheres, in r²SCAN, %": {"Rh": 99, "Br": 1}, "the relaxed cells, in PBEsol": {"density, g/cm³": 12.3, "the perfect crystal's density, g/cm³": 12.7, "swelling over the perfect crystal with as many sites, % by volume (unsure by 0.5 points or more)": 2.3, "the largest principal strain of any cell against the perfect crystal, at equal volumes, % (unsure by up to 2 points)": 0.1, "rms move of the atoms from their sites, Å": 0.08, "shortest and typical distance from an atom of the first element to the nearest of the second, Å": {"Br–Br": [3.01, 3.39], "Br–Rh": [2.46, 2.53], "Rh–Rh": [2.58, 2.63]}}, "the first cell": {"vectors, Å": [[3.808, -9.508, 9.508], [3.803, -7.614, -11.416], [13.307, 5.701, 0.005]], "atoms, Å": [["Br", 17.36, -11.44, -1.83], ["Br", 9.46, -7.55, -5.77], ["Br", 11.16, -11.48, -0.19], ["Br", 15.3, -7.51, -0.24], ["Br", 13.43, -11.08, 1.87], ["Br", 7.69, -3.96, -7.36], ["Br", 5.86, -9.6, -3.82], ["Br", 15.19, 0.1, -3.56], ["Br", 15.07, 0.08, 0.0], ["Br", 7.6, -2.09, -1.85], ["Br", 7.47, -3.53, 3.72], ["Br", 9.58, -4.12, 5.79], ["Rh", 17.11, -3.82, -9.5], ["Rh", 17.1, -5.73, -7.62], ["Rh", 17.12, -7.61, -5.74], ["Rh", 15.25, -11.4, -3.81], ["Rh", 17.12, -9.47, -3.87], ["Rh", 19.02, -7.61, -3.83], ["Rh", 15.2, -13.37, -1.92], ["Rh", 19.05, -9.48, -1.92], ["Rh", 11.43, -5.72, -9.52], ["Rh", 13.31, -3.86, -9.48], ["Rh", 15.26, -1.92, -9.45], ["Rh", 9.44, -9.49, -7.65], ["Rh", 11.46, -7.62, -7.65], ["Rh", 13.33, -5.73, -7.6], ["Rh", 15.21, -3.83, -7.62], ["Rh", 9.49, -11.43, -5.68], ["Rh", 11.42, -9.48, -5.66], ["Rh", 13.31, -7.62, -5.71], ["Rh", 15.21, -5.71, -5.71], ["Rh", 17.08, -3.82, -5.75], ["Rh", 9.5, -13.36, -3.82], ["Rh", 11.38, -11.41, -3.77], ["Rh", 13.32, -9.48, -3.8], ["Rh", 15.21, -7.62, -3.82], ["Rh", 17.09, -5.74, -3.83], ["Rh", 9.48, -15.24, -1.92], ["Rh", 11.41, -13.38, -1.94], ["Rh", 13.37, -11.42, -1.95], ["Rh", 15.2, -9.52, -1.95], ["Rh", 17.16, -7.63, -1.96], ["Rh", 15.23, -11.42, -0.03], ["Rh", 17.15, -9.5, 0.05], ["Rh", 19.01, -7.62, 0.03], ["Rh", 5.67, -7.62, -9.54], ["Rh", 7.58, -5.74, -9.56], ["Rh", 9.56, -3.87, -9.57], ["Rh", 5.69, -9.52, -7.6], ["Rh", 7.54, -7.6, -7.68], ["Rh", 9.55, -5.72, -7.65], ["Rh", 11.44, -3.86, -7.62], ["Rh", 13.29, -1.92, -7.61], ["Rh", 15.22, -0.01, -7.57], ["Rh", 5.68, -11.48, -5.77], ["Rh", 7.58, -9.55, -5.73], ["Rh", 11.47, -5.7, -5.69], ["Rh", 13.33, -3.82, -5.71], ["Rh", 15.21, -1.95, -5.74], ["Rh", 7.63, -11.47, -3.82], ["Rh", 9.48, -9.53, -3.77], ["Rh", 11.44, -7.61, -3.77], ["Rh", 13.32, -5.7, -3.82], ["Rh", 15.24, -3.8, -3.83], ["Rh", 7.58, -13.34, -1.93], ["Rh", 9.43, -11.44, -1.95], ["Rh", 11.42, -9.49, -1.93], ["Rh", 13.28, -7.58, -1.92], ["Rh", 15.22, -5.65, -1.96], ["Rh", 17.1, -3.82, -1.87], ["Rh", 7.59, -15.22, -0.01], ["Rh", 9.41, -13.36, -0.04], ["Rh", 13.34, -9.45, -0.03], ["Rh", 17.15, -5.68, 0.03], ["Rh", 15.28, -9.47, 1.94], ["Rh", 17.16, -7.6, 1.96], ["Rh", 3.81, -7.62, -7.6], ["Rh", 5.66, -5.72, -7.65], ["Rh", 5.69, -7.6, -5.74], ["Rh", 7.55, -5.75, -5.64], ["Rh", 9.56, -3.85, -5.62], ["Rh", 11.46, -1.95, -5.67], ["Rh", 13.31, -0.01, -5.72], ["Rh", 7.6, -7.58, -3.75], ["Rh", 9.54, -5.69, -3.73], ["Rh", 11.42, -3.82, -3.79], ["Rh", 13.29, -1.96, -3.81], ["Rh", 5.71, -11.45, -1.88], ["Rh", 7.63, -9.49, -1.85], ["Rh", 9.51, -7.6, -1.9], ["Rh", 11.43, -5.72, -1.89], ["Rh", 13.3, -3.82, -1.89], ["Rh", 15.21, -2.03, -1.9], ["Rh", 7.6, -11.41, 0.0], ["Rh", 9.48, -9.46, 0.02], ["Rh", 11.43, -7.61, 0.01], ["Rh", 13.28, -5.69, 0.02], ["Rh", 15.21, -3.82, 0.04], ["Rh", 7.61, -13.31, 1.9], ["Rh", 9.44, -11.38, 1.93], ["Rh", 11.37, -9.44, 1.94], ["Rh", 13.3, -7.6, 1.94], ["Rh", 15.22, -5.68, 1.95], ["Rh", 17.12, -3.81, 1.91], ["Rh", 13.32, -9.46, 3.86], ["Rh", 15.23, -7.59, 3.8], ["Rh", 17.12, -5.7, 3.8], ["Rh", 3.82, -5.72, -5.73], ["Rh", 5.65, -3.79, -5.68], ["Rh", 7.58, -1.87, -5.61], ["Rh", 3.79, -7.62, -3.82], ["Rh", 5.67, -5.74, -3.8], ["Rh", 7.59, -3.83, -3.83], ["Rh", 9.55, -1.9, -3.84], ["Rh", 11.43, -0.01, -3.82], ["Rh", 13.28, 1.94, -3.82], ["Rh", 5.69, -7.58, -1.85], ["Rh", 7.6, -5.69, -1.88], ["Rh", 9.56, -3.84, -1.88], ["Rh", 11.39, -1.91, -1.91], ["Rh", 13.21, -0.02, -1.91], ["Rh", 5.71, -9.52, 0.0], ["Rh", 7.6, -7.61, 0.0], ["Rh", 9.52, -5.72, 0.01], ["Rh", 11.42, -3.81, 0.01], ["Rh", 13.28, -1.95, 0.01], ["Rh", 5.72, -11.39, 1.9], ["Rh", 7.59, -9.49, 1.91], ["Rh", 9.5, -7.6, 1.9], ["Rh", 11.42, -5.72, 1.92], ["Rh", 13.32, -3.82, 1.9], ["Rh", 15.21, -1.95, 1.94], ["Rh", 7.59, -11.39, 3.8], ["Rh", 9.49, -9.5, 3.81], ["Rh", 11.41, -7.6, 3.82], ["Rh", 13.33, -5.7, 3.8], ["Rh", 15.22, -3.8, 3.82], ["Rh", 13.33, -7.62, 5.7], ["Rh", 15.21, -5.69, 5.69], ["Rh", 17.12, -3.81, 5.7], ["Rh", 5.73, -13.28, 3.78], ["Rh", 3.82, -3.76, -3.81], ["Rh", 5.66, -1.87, -3.82], ["Rh", 7.59, 0.03, -3.81], ["Rh", 3.87, -5.73, -1.89], ["Rh", 5.67, -3.83, -1.9], ["Rh", 9.55, 0.03, -1.91], ["Rh", 11.41, 1.92, -1.91], ["Rh", 13.29, 3.81, -1.91], ["Rh", 3.84, -7.65, 0.01], ["Rh", 5.69, -5.71, 0.03], ["Rh", 7.61, -3.86, 0.07], ["Rh", 9.57, -1.9, 0.03], ["Rh", 11.41, 0.0, 0.01], ["Rh", 13.27, 1.94, 0.01], ["Rh", 5.71, -7.62, 1.91], ["Rh", 7.61, -5.76, 1.88], ["Rh", 9.55, -3.82, 1.88], ["Rh", 11.42, -1.91, 1.91], ["Rh", 13.27, -0.02, 1.94], ["Rh", 5.7, -9.51, 3.8], ["Rh", 7.6, -7.6, 3.8], ["Rh", 9.52, -5.76, 3.76], ["Rh", 11.44, -3.8, 3.77], ["Rh", 13.3, -1.91, 3.8], ["Rh", 15.22, -0.03, 3.77], ["Rh", 5.71, -11.39, 5.68], ["Rh", 7.59, -9.5, 5.7], ["Rh", 9.51, -7.61, 5.7], ["Rh", 11.47, -5.76, 5.7], ["Rh", 13.29, -3.79, 5.71], ["Rh", 15.21, -1.91, 5.69], ["Rh", 11.43, -7.65, 7.6], ["Rh", 13.31, -5.75, 7.57], ["Rh", 15.24, -3.8, 7.56], ["Rh", 1.92, -3.68, -1.9], ["Rh", 3.82, -1.87, -1.9], ["Rh", 5.67, 0.04, -1.91], ["Rh", 3.82, -3.76, 0.01], ["Rh", 5.67, -1.87, 0.03], ["Rh", 7.61, 0.03, 0.01], ["Rh", 9.51, 1.9, 0.0], ["Rh", 11.43, 3.77, -0.01], ["Rh", 3.82, -5.73, 1.93], ["Rh", 5.65, -3.83, 1.86], ["Rh", 7.62, -1.85, 1.83], ["Rh", 9.53, 0.02, 1.87], ["Rh", 11.41, 1.9, 1.91], ["Rh", 3.8, -7.62, 3.8], ["Rh", 5.68, -5.75, 3.81], ["Rh", 9.55, -1.84, 3.78], ["Rh", 11.4, 0.01, 3.8], ["Rh", 5.69, -7.63, 5.7], ["Rh", 7.55, -5.79, 5.72], ["Rh", 11.43, -1.86, 5.69], ["Rh", 5.69, -9.52, 7.6], ["Rh", 7.57, -7.64, 7.61], ["Rh", 9.5, -5.77, 7.65], ["Rh", 1.89, -1.9, 0.01], ["Rh", 3.79, 0.0, -0.01], ["Rh", 5.69, 1.87, -0.01], ["Rh", 1.9, -3.77, 1.94], ["Rh", 3.77, -1.89, 1.89], ["Rh", 5.7, 0.01, 1.9], ["Rh", 3.81, -3.83, 3.8], ["Rh", 3.81, -5.73, 5.69], ["Rh", 3.8, -7.61, 7.59], ["Rh", 17.1, -3.81, 9.5]]}, "run_times": ["relaxations with the learned potential PET-MAD, and not DFT, 4 runs (208 atoms): 38 to 57 s each on 4 vCPUs (AMD EPYC, Intel Xeon).", "PBEsol relaxation, in VASP, 5 runs (208 atoms): 1,520 to 7,977 s each on 32 vCPUs (AMD EPYC, Intel Xeon).", "r²SCAN single point with optical matrix elements, in VASP, 6 runs (208 atoms): 2,583 to 13,608 s each on 32 vCPUs (AMD EPYC, Intel Xeon).", "PBEsol single point with optical matrix elements, in VASP, 6 runs (208 atoms): 1,540 to 6,707 s each on 32 vCPUs (AMD EPYC, Intel Xeon).", "LDA single point with optical matrix elements, in VASP, 6 runs (208 atoms): 1,987 to 6,389 s each on 32 vCPUs (AMD EPYC)."]}